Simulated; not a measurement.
{"formula": "Y7ScO12", "space_group": "C2/c", "property": "elastic stiffness", "method": {"name": "r²SCAN, from the stresses under strains of about 1% with the atoms relaxed, at 0 K", "program": "dft", "known_error": "In our tests of r²SCAN on semiconductors and insulators without moments, the bulk modulus was typically 6% from the measured one (167 crystals), and the shear modulus 4%, mostly too high (57)."}, "notes": ["The constants are the independent ones, in Voigt's notation, with x along a and y in the plane of a and b.", "The first three moduli are a polycrystal's, as Hill's means of Reuss's and Voigt's bounds, and they give the sound speeds and the Debye temperature. The hydrostatic bulk modulus is a single crystal's, in the limit of zero pressure. The minimum conductivity is Cahill's estimate of what vibrations alone would carry in the same solid fully disordered, at high temperature, and isn't the crystal's.", "An elastically stable crystal can still have unstable vibrations.", "The remaining notes are on the crystal's structure and ground state.", "The gap in r²SCAN is typically 20 to 30% too narrow, by our tests."], "values": {"bulk_modulus_GPa": 151, "shear_modulus_GPa": 67.3, "young_modulus_GPa": 176, "poisson_ratio": 0.31, "elastically_stable": true, "elastic_constants_GPa": {"C11": 248, "C12": 113, "C13": 95.1, "C22": 227, "C23": 112, "C33": 242, "C44": 77.5, "C55": 57.2, "C66": 73.0, "C15": -0.8, "C25": 0.0, "C35": 1.2, "C46": 0.3}, "density_g_per_cm3": 4.91, "hydrostatic_bulk_modulus_GPa": 151, "bulk_modulus_bounds_GPa": [151, 151], "shear_modulus_bounds_GPa": [66.7, 67.9], "universal_anisotropy_index": 0.09, "bulk_over_shear_modulus": 2.24, "young_moduli_along_x_y_z_GPa": [183, 152, 178], "linear_compressibilities_along_x_y_z_per_TPa": [2.15, 2.22, 2.26], "longitudinal_sound_speed_km_per_s": 7.0, "transverse_sound_speed_km_per_s": 3.7, "mean_sound_speed_km_per_s": 4.14, "debye_temperature_K": 505, "minimum_lattice_thermal_conductivity_W_per_m_K": 1.3}, "structure": {"cell": {"a": 14.833, "b": 10.518, "c": 10.51, "beta": 134.84}, "sites": [["Y", "4a", 0, 0, 0], ["Y", "4e", 0, 0.2203, 0.25], ["Y", "4e", 0, 0.7117, 0.25], ["Y", "8f", 0.216, 0.2514, 0.7176], ["Y", "8f", 0.2461, 0.4981, 0.5302], ["Sc", "4b", 0, 0.5, 0], ["O", "8f", 0.0903, 0.3738, 0.4571], ["O", "8f", 0.1003, 0.1314, 0.7436], ["O", "8f", 0.1262, 0.364, 0.0338], ["O", "8f", 0.1314, 0.1403, 0.2296], ["O", "8f", 0.1356, 0.41, 0.7628], ["O", "8f", 0.1408, 0.1008, 0.5104]], "relaxed_in": "r²SCAN", "starting_structure": "an ordered model of a disordered alloy, made by putting other elements into a structure from the Materials Project or the Crystallography Open Database and relaxing it with the learned potential PET-OMat"}, "ground_state": {"method": "r²SCAN", "program": "dft", "energy_above_hull_meV_per_atom": 14, "magnetic_order": "none"}, "run_times": {"this_property": ["r²SCAN relaxation in a fixed cell for the elastic constants, 5 runs (40 atoms, 32 k-points): from 28 s to 43 s (both of those: 4 steps) on 16 vCPUs, summing to 3.0 min.", "r²SCAN relaxation in a fixed cell for the elastic constants, 3 runs (40 atoms, 32 k-points, 4 steps): 4 to 5 s each on one H100 GPU, summing to 12 s.", "r²SCAN relaxation in a fixed cell for the elastic constants (40 atoms, 32 k-points, 4 steps): 74 s on 4 vCPUs (Intel Xeon 6975P-C).", "Together these used 53 vCPU-minutes and 12 s of an H100."]}}